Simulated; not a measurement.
{"formula": "Lu2O3", "space_group": "Ia-3", "property": "the elastic constants, and the bulk, shear and Young's moduli", "method": {"name": "small strains, starting from the crystal as relaxed in LAK", "program": "VASP 6.6.1", "run_in": "LAK", "as_run": ["VASP strained the relaxed crystal, in LAK."], "in_general": "The cell is strained slightly along each independent direction, its atoms are relaxed, and the elastic constants are read from the stresses, in the ground state's own method and magnetic order. The moduli are Hill's means for a dense polycrystal at 0 K. They say how a perfect crystal gives at first, and nothing of when it yields or breaks. Our DFT code, VASP or ABINIT gives the forces and stresses, and our own scripts fit the constants to them. Outside our DFT code they also relax the atoms, and they correct VASP's stress for its cutoff."}, "notes": ["VASP strained the relaxed crystal, in LAK."], "caution": "Some of these results are doubtful; see the notes after them.", "values": {"bulk_modulus_in_GPa": null, "shear_modulus_in_GPa": null, "Young's_modulus_in_GPa": null}, "structure": {"cell": {"a": 10.477}, "sites": [["Lu", "8a", 0, 0, 0], ["Lu", "24d", 0.2828, 0, 0.25], ["O", "48e", 0.0975, 0.1414, 0.6301]], "relaxed_in": "LAK", "starting_structure": "a published one from the Crystallography Open Database, whose coordinates are uncertain"}, "notes_on_the_results": {"notes": ["Stiffness: no reliable result. Two cells with opposite strains lie on average 0.04 meV per atom lower than they would if their stress were linear in the strain, so the stresses give no reliable elastic constants. That happens where the atoms are about to shift off their places, and any strain of that kind tips them.", "A linear fit to the stresses all the same gives, in GPa, C₁₁ = 248, C₁₂ = 121, C₄₄ = 83.5 (atoms relaxed under strains of about 1%). Hill's mean of those gives a bulk modulus of 163 GPa and a shear modulus of 74.8 GPa. These numbers may be far off, and don't count as results."]}, "run_times": {"this_calculation": ["The learned potential PET-OMat, finite-difference Hessian to precondition DFT's relaxation, 3 runs (40 atoms): 12 to 15 s each on 4 vCPUs, summing to 40 s.", "VASP, LAK relaxation in a fixed cell for the elastic constants, 2 runs (40 atoms, 32 k-points, 5 steps): 44 min to 2.1 h each on 32 vCPUs.", "VASP, LAK relaxation in a fixed cell for the elastic constants (40 atoms, 32 k-points, 2 steps): 45 min on 16 vCPUs (AMD EPYC).", "Together these used 101 vCPU-hours."]}}